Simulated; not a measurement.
{"formula": "RbCe2O4", "space_group": "Cmcm", "property": "magnetic ground state among collinear orders", "method": {"name": "r²SCAN+U (U = 1 eV on Ce)", "program": "dft", "known_error": "On oxides and halides of Ce and uranium we have tested it on only two measured magnets, which are too few to give its error."}, "notes": ["The moments are spins alone, and a site's is that within a sphere whose radius is about 0.4 of its atom's shortest bond.", "The polarisation is averaged over about 0.1 eV.", "The electrons with a U may settle in several states, and this is the lowest that a search found in this cell. The moment on Ce is the spin alone, without the orbital moment, which opposes the spin and is usually larger."], "caution": "Some of these results are doubtful; see the notes after them.", "structure": {"cell": {"a": 3.576, "b": 11.747, "c": 11.731}, "sites": [["Rb", "4c", 0, 0.113, 0.25], ["Ce", "8f", 0, 0.3663, 0.0727], ["O", "4a", 0, 0, 0], ["O", "4c", 0, 0.4245, 0.25], ["O", "8f", 0, 0.2525, 0.5931]], "relaxed_in": "r²SCAN+U (U = 1 eV on Ce)", "starting_structure": "a calculated one from the Alexandria database"}, "values": {"magnetic_order": "ferromagnetic", "kind_of_order_is_decided_in_this_method": false, "net_moment_μB_per_formula_unit": 1.0, "magnetisation_T": 0.095, "site_moments_μB": {"Ce": 0.48}, "spin_polarisation_at_fermi_level_percent": 100, "whole_band_gap_of_the_insulating_spin_eV": 3.34, "list_of_orders": [{"order": "parallel spins", "energy_meV_per_magnetic_atom": 0}, {"order": "spins opposed in none of the Ce–Ce pairs at 3.58 Å, none at 3.68 Å, all at 4.16 Å and none at 5.06 Å", "energy_meV_per_magnetic_atom": 0.3}, {"order": "spins opposed in none of the Ce–Ce pairs at 3.58 Å, all at 3.68 Å, none at 4.16 Å and none at 5.06 Å", "energy_meV_per_magnetic_atom": 2.1}, {"order": "spins opposed in none of the Ce–Ce pairs at 3.58 Å, all at 3.68 Å, all at 4.16 Å and none at 5.06 Å", "energy_meV_per_magnetic_atom": 2.4}, {"order": "spins opposed in 2/3 of the Ce–Ce pairs at 3.58 Å, half at 3.68 Å, all at 4.16 Å and all at 5.06 Å", "energy_meV_per_magnetic_atom": 2.8}]}, "ground_state": {"method": "r²SCAN+U", "program": "dft", "energy_above_hull_meV_per_atom": 82}, "notes_on_the_results": {"notes": ["By their coarse meshes of k-points, the list's energies can be several meV off.", "One compound that might be among its lowest competing phases, Ce₁₆O₂₇ (from the Materials Project, space group P1, with 86 atoms in its primitive cell), went uncalculated, so the energy above the hull may be too low.", "The magnetic order is undecided, since the lowest states are too close to rank with confidence. One of them has opposed spins and no net moment, and the values are for another. The pairs that O bridges at over 140° are Ce–O–Ce at 4.16 Å (144°) and 5.06 Å (180°).", "This is the lowest state found from 16 collinear starts. The list's distances and energies, per Ce, are from rougher runs with fewer k-points, on the structure relaxed from parallel spins. With the full k-points, and relaxed only where that promised a gain, the best other state lies 0.3 meV per Ce higher. The list leaves out further states, from +2.4 up.", "It is a half-metal, with its gap in the minority spin.", "The crystal comes out as a metal with its U, which suits insulators: a U favours moments, and an order of charges or orbitals that would open a gap can be missed."]}}